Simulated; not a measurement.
{"formula": "CsCrP2S7", "space_group": "C2", "property": "piezoelectric response", "method": {"name": "r²SCAN, from the Berry phases and stresses of strained cells, the Born charges and the vibrations at Γ, at 0 K, with those charges from Berry phases, and with the electronic permittivity in HSE06, in its magnetic order", "program": "dft", "known_error": "In our tests of r²SCAN on three crystals like wurtzite, d₃₃ was 2 to 20% from the measured one, and a soft crystal's coefficients, or those whose electrons' and atoms' parts largely cancel, can be much further off; none of those tests was on a magnet."}, "notes": ["Perturbation theory here doesn't take r²SCAN with spin, so the electronic permittivity, on which k² and g rest in part, is HSE06's. In our tests HSE06's electronic permittivity was 5% below the measured one in MnO, and 7 to 25% below PBEsol+U's in four oxides.", "The coefficients are the independent ones of one domain, in Voigt's notation, with x along a and y in the plane of a and b. e is for a held strain, and d for a free crystal. Both change sign in the inverted crystal.", "The remaining notes are on the crystal's structure and ground state.", "r²SCAN can choose the wrong magnetic order, or give one to a crystal that really has none."], "caution": "Some of these results are doubtful; see the notes after them.", "structure": {"cell": {"a": 8.635, "b": 9.656, "c": 6.95, "beta": 96.97}, "sites": [["Cs", "2a", 0, 0, 0], ["Cr", "2b", 0, 0.589, 0.5], ["P", "4c", 0.2007, 0.2411, 0.5715], ["S", "2b", 0, 0.1116, 0.5], ["S", "4c", 0.1419, 0.4149, 0.706], ["S", "4c", 0.1621, 0.618, 0.2425], ["S", "4c", 0.1805, 0.7591, 0.6606]], "relaxed_in": "r²SCAN", "starting_structure": "a measured one from the Crystallography Open Database"}, "values": {"largest_longitudinal_e_C_per_m2": 0.08, "largest_longitudinal_d_pC_per_N": null, "largest_shear_d_pC_per_N": null, "size_of_hydrostatic_d_pC_per_N": 2.3, "largest_longitudinal_g_mV_m_per_N": null, "largest_thickness_coupling_k2_percent": 0.1, "largest_shear_thickness_coupling_k2_percent": null, "largest_clamped_film_e31f_C_per_m2": 0.23, "largest_harvesting_figure_GPa": 0.66, "e_C_per_m2": {"e14": -0.05, "e16": 0.06, "e21": -0.06, "e22": 0.07, "e23": 0.04, "e25": -0.18, "e34": -0.04, "e36": 0.09}, "d_pC_per_N": null, "elastic_constants_GPa": {"C11": 75.1, "C12": 13.7, "C13": 7.2, "C22": 47.1, "C23": 3.9, "C33": 16.3, "C44": 1.8, "C55": 7.0, "C66": 22.7, "C15": -0.3, "C25": -2.5, "C35": 0.4, "C46": -0.4}}, "ground_state": {"method": "r²SCAN", "program": "dft", "energy_above_hull_meV_per_atom": 0, "magnetic_order": "antiferromagnetic"}, "notes_on_the_results": {"notes": ["Strain coefficients, for a free crystal, as calculated but too unsure to count: d₁₄ = −27.0, d₁₆ = 2.3, d₂₁ = −1.3, d₂₂ = 0.2, d₂₃ = 3.5, d₂₅ = −26.6, d₃₄ = −19.0 and d₃₆ = 3.5 pC/N.", "The longitudinal e is largest in size along (x, y, z) = (−0.53, 0.75, 0.39), at +0.08 C/m². Of that, −0.09 comes from the electrons with the atoms held, and +0.17 from the atoms' shifts.", "A plate's most nearly longitudinal thickness vibration has a coupling k² of up to 0.1%, with the plate's normal along (x, y, z) = (0.24, 0.43, 0.87). Along it, the static permittivity with the cell held is 7.0, and the stiffness against stretching is 16 GPa. A shear thickness vibration's k² is too unsure to count as a result, since a small error in the forces would change it by more than a quarter.", "In a film that its substrate holds in the plane, the transverse coefficient e₃₁,f, which is the charge on its faces for a stretch in the plane, is up to 0.23 C/m² in size, with the film's normal along (x, y, z) = (−0.15, 0.94, 0.30). With that normal, e₃₁,f is −0.23 C/m² for a stretch along (x, y, z) = (0.79, −0.07, 0.60), against +0.12 for one across that. Of the −0.23, +0.20 comes from the electrons with the atoms held, and −0.43 from the atoms' shifts, to which the vibration at 29 cm⁻¹ (71% Cs and 19% S, by kinetic energy) gives −0.29. The harvesting figure e₃₁,f²/ε is up to 0.66 GPa, with the normal along (x, y, z) = (−0.17, 0.92, 0.35), where e₃₁,f is 0.22 C/m² in size and the film's relative permittivity is 8.6.", "The strain coefficients d are too unsure to count one by one, since together they would change by more than a quarter with C₁₁, C₂₂, … C₆₆ each 1 GPa stiffer and the vibrations stiffer by their likely error. Most of that change comes from the vibrations, the lowest of which is at 29 cm⁻¹. So stiffened, the largest longitudinal d would be 5.5 pC/N, a plate's largest voltage coefficient g would be 80.0 mV m/N and the largest shear coefficient would be 17.0 pC/N. The hydrostatic coefficient, which is the polarisation that an equal pressure on all sides gives, is less sensitive, and is 2.3 pC/N in size. The least principal strain coefficient for a field along the polar axis is too unsure to count as a result, since a small error in the forces would change it by more than a quarter.", "Those oversensitive figures came out as follows: the shear k² 4.1%, the largest longitudinal d 12.9 pC/N, a plate's largest g 181.0 mV m/N, the largest shear coefficient 31.1 pC/N and the least principal strain coefficient −12.4 pC/N.", "A comparison in PBEsol, with a U of 2.8 eV on Cr, on the crystal relaxed again, gave no result. With the atoms free, the lowest eigenvalue of the elastic constants, which counts a shear's constant twice, is 0.8 GPa. That rests on the vibration at 15 cm⁻¹, a small error in which would change it greatly, so the calculation can't tell whether the crystal is mechanically stable. That relaxation, and any run in PBEsol with phonons or Berry phases, count in this record's times, but not in its values.", "The remaining notes are on the crystal's structure and ground state.", "Without a U, the gap in r²SCAN of a compound with moments on an open d shell can be several times too narrow."]}, "run_times": {"this_property": ["r²SCAN finite-difference Γ-point phonons with their ground state (22 atoms, 36 k-points, spin-polarised): 9.5 min on 16 vCPUs (Intel Xeon).", "r²SCAN single point with Berry-phase polarisation, 43 runs (22 atoms, spin-polarised): from 11 s (36 k-points) to 91 s (60 k-points) on 16 vCPUs, summing to 35 min.", "HSE06 single point (22 atoms, 12 k-points, spin-polarised): 60 s on 16 vCPUs (Intel Xeon).", "HSE06 DFPT permittivity and Born charges with their ground state (22 atoms, 12 k-points, further k-points of its own for the field's response, spin-polarised): 11 min on 32 vCPUs (Intel Xeon).", "PBEsol+U single point (22 atoms, 20 k-points, spin-polarised): 22 s on 4 vCPUs (AMD EPYC).", "PBEsol+U single point (22 atoms, 72 k-points, spin-polarised): 20 s on 16 vCPUs (AMD EPYC).", "PBEsol+U relaxation (22 atoms, 20 k-points, spin-polarised, 7 steps): 19 s on 16 vCPUs (AMD EPYC).", "PBEsol+U single point with band energies, 2 runs (22 atoms, 72 k-points, spin-polarised): 38 s (bands at 39 k-points) and 51 s (bands at 69 k-points) on 16 vCPUs (AMD EPYC).", "PBEsol+U DFPT Γ-point phonons, permittivity and Born charges with their ground state (22 atoms, 36 k-points, further k-points of its own for the field's response, spin-polarised): 4.0 min on 16 vCPUs (Intel Xeon).", "PBEsol+U DFPT Γ-point phonons with their ground state (22 atoms, 120 k-points, spin-polarised): 8.7 min on 16 vCPUs (Intel Xeon).", "PBEsol+U single point with Berry-phase polarisation, 9 runs (22 atoms, 80 k-points, spin-polarised): 16 to 51 s each on 16 vCPUs (Intel Xeon), summing to 4.2 min.", "Together these used 23 vCPU-hours."]}}